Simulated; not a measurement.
{"formula": "LuCoH3", "space_group": "Cmcm", "property": "magnetocrystalline anisotropy and orbital moments", "method": {"name": "r²SCAN with spin–orbit coupling, by second variation with a local stand-in for r²SCAN's exchange–correlation kernel in the spins' response", "program": "dft", "known_error": "Our tests hardly cover such a crystal, and so don't give its error."}, "notes": ["Orbital moments are means over a site's atoms, within atomic spheres, in second variation, and positive where parallel to the atom's spin.", "The finest k-mesh has 720 points, with 102 empty bands and a smearing of 0.05 eV.", "The anisotropy is for 0 K, and includes the dipolar energy. We haven't tested the orbital moments against measurements.", "The remaining notes are on the crystal's structure and ground state.", "r²SCAN can choose the wrong magnetic order, or give one to a crystal that really has none.", "r²SCAN puts the magnetic metals Cr, Fe and Co too low in energy beside many of their compounds, so this crystal's energy above the hull may be too high."], "caution": "Some of these results are doubtful; see the notes after them.", "structure": {"cell": {"a": 3.604, "b": 10.802, "c": 4.428}, "sites": [["Lu", "4c", 0, 0.1301, 0.25], ["Co", "4c", 0, 0.4186, 0.25], ["H", "4c", 0, 0.9222, 0.25], ["H", "8f", 0, 0.3149, 0.0012]], "relaxed_in": "r²SCAN", "starting_structure": "a calculated one, made by putting other elements into a structure from the Materials Project or the Crystallography Open Database and relaxing it with the learned potential PET-OMat"}, "values": {"anisotropy_constant_MJ_per_m3": 0.053, "anisotropy_energy_meV_per_magnetic_atom": 0.014, "easy_axis": "c", "hard_axis": "[1 0.08 0]", "direction_is_clear_of_the_known_error": false, "orbital_moments_μB": {"spins along c": {"Co": 0.048}, "spins along [3 −4 0]": {"Co": 0.059}}}, "ground_state": {"method": "r²SCAN", "program": "dft", "energy_above_hull_meV_per_atom": 15, "magnetic_order": "antiferromagnetic"}, "notes_on_the_results": {"notes": ["In the calculated order, spins are opposed in all of the Co–Co pairs at 2.83 Å and in all at 3.60 Å. The real crystal's pattern can be another.", "These values may be far off, even in sign, since it is an insulator whose Co has 4 of one spin's d orbitals, and 3 of the other's, over 80% full.", "Spin–orbit coupling is added to the collinear state by second variation. In r²SCAN the spin moments within atomic spheres are Co ±0.98 μB. Without spin–orbit coupling, and on a rough k-mesh, the gap is about 0.4 eV.", "The easiest direction comes out as c. Spins along [3 −4 0] cost 0.0143 meV per magnetic atom more, and along [1 0.08 0], the hardest, 0.0323. The barrier between the first two is K = 0.053 MJ/m³, to within about 0.003 from the k-points and their smearing. K is less than semilocal functionals usually miss by in an insulator, so which direction is easier isn't settled. The order has less symmetry than the crystal, and this is for the domain whose spins are reversed by the shortest step along [1 −1 0] and kept by that along [110].", "In meV per magnetic atom, the energy along [3 −4 0] less that along c is made of +0.0152 from spin–orbit coupling in second variation and −0.0009 from the dipolar fields of every atom's moment, an anion's too (without a sample's shape). Half the change in each element's spin–orbit energy is Lu +0.0053, Co +0.0085, H +0.0000. That splits what two elements cause together equally between them, and would add up to the first part if second order were exact.", "The DFT code's own check of how the spins respond is poor here, so second variation may be far off a self-consistent result.", "The remaining notes are on the crystal's structure and ground state.", "Calculated moments can open a gap as narrow as this crystal's in one that is really a metal, as r²SCAN's do in TaSe₂, though a real gap may also be wider."]}, "run_times": {"this_property": ["r²SCAN single point with force-theorem magnetic anisotropy, 2 runs (20 atoms, 90 k-points, spin-polarised): 37 s and 2.4 min (720-point k-mesh for the non-self-consistent bands) on 16 vCPUs (Intel Xeon).", "pymatgen, Ewald sums of magnetic dipoles: 1 s on 4 vCPUs (Intel Xeon).", "Together these used 49 vCPU-minutes."]}}